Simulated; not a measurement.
{"material": "Cu(111) on SnO₂(101) (rutile structure)", "family": "metal films on oxides and halides", "design": {"metal": "Cu(111)", "substrate": "SnO2(101)"}, "interface": "Cu(111) on SnO₂(101) (rutile structure)", "metal_structure": "fcc", "model": "A clean film on a clean face, at 0 K. It is strained to a common cell with at least six of its atoms to a layer, and never to a smaller one or a multiple of that, even where the two lattices match, so it usually meets the face at many different sites. The work of adhesion is the work to part them, or twice the metal's surface energy if that is less. The contact angle follows from it by the Young–Dupré equation.", "method": "r²SCAN+rVV10 with PAW at 450 eV, in the DFT code. The learned potential PET-MAD searched for the face's reconstruction and the film's placing, and DFT relaxed the lowest that it found, with the ceramic's lower half held and the film's outer layers rigid. There is no dipole correction. Each material's crystal and surface energy, and an insulator's band edges, were calculated once beforehand, and aren't among this design's timed runs.", "check_against_measurements": {"summary": "The work of adhesion was compared with published wetting, mostly read at second hand (Harding 1970, Ogino 1973, Li 1992, Gladkikh 2015, and others). Nearly all is of liquid drops, whose works were divided by 0.78, the median ratio of the liquids' measured tensions to the calculated surface energies. On 46 pairs, changes were 0.73 J/m² off, against 0.84 for predicting none, but changes of substrate alone were no better than predicting none, and Fe, Co and Ni on silica came out about 1 J/m² too low. So the least change is supported only for a change of metal. A single contact angle, fitted to all pairs, does better, at 0.60. Pairs that reacted in the laboratory were left out, though some are allowed here, such as Ti on MgO. The angle was not scored, and the height and the barrier are unchecked. Three pairs that were found later, on Y₂O₃ and BaTiO₃, were missed by 0.4 to 0.6 J/m², and leave those figures nearly as they are. Only 16 of the listed crystals were compared, so the rest are unchecked, as are films of Sb, Bi and compounds.", "properties": {"work of adhesion": {"bar": "missed, with an error in a change of 0.73 J/m² where at most 0.45 was allowed, and 73% of signs right where 80% were needed", "least_change_taken_as_resolved": "0.8 J/m²"}}, "failed": {"a work of adhesion's change between two substrates": "an error in a change of 0.68 J/m², against a bar of 0.45 and 0.60 for predicting no change"}}, "warnings": ["A barrier below about 1 eV may be no barrier at all, since r²SCAN's Fermi level stops near its own conduction edge, which lies up to 0.8 eV below HSE06's."], "caution": "Some of these results are doubtful; see the notes after them.", "work_of_adhesion_J_per_m2": 1.78, "work_to_part_J_per_m2": 1.78, "work_to_part_before_sides_relax_J_per_m2": 2.28, "work_to_part_by_PET_MAD_J_per_m2": 1.37, "contact_angle_degrees": 92, "metal_surface_energy_J_per_m2": 1.85, "ceramic_surface_energy_mean_of_both_faces_J_per_m2": 1.94, "first_layer_above_highest_ceramic_atom_angstrom": 1.69, "first_layer_to_nearest_ceramic_atom": {"Cu–O": {"least_angstrom": 1.94, "mean_angstrom": 2.33}, "Cu–Sn": {"least_angstrom": 2.72, "mean_angstrom": 3.01}}, "in_the_top_angstrom_of_a_cell_of_the_bare_face": "2 O and 2 Sn", "area_angstrom2": 81.5, "film_principal_strains": [0.0166, -0.0269], "angle_as_laid_between_film_shortest_in_plane_bond_and_face_shortest_repeat_degrees": 8.6, "k_mesh": [4, 3, 1], "electron_barrier_with_HSE06_edges_eV": -0.01, "ceramic_HSE06_gap_on_its_mesh_eV": 2.92, "barrier_range_over_the_middle_atoms_eV": 0.3, "barrier_definition": "The bulk's HSE06 conduction edge, lined up on the electrostatic potential at the slab's middle atoms, less the slab's r²SCAN+rVV10 Fermi level. The range is the span of those atoms' line-ups. That span is between single sites of a thin, relaxed slab, and isn't the mean's error. In 173 test designs the innermost atoms alone moved the mean by at most about 0.25 eV.", "bulk_HSE06_and_r2SCAN_edges_seconds_on_16_CPUs": 33, "structure_relaxed_by_PET_MAD": {"cell_angstrom": [[-5.723, 4.746, 0.0], [-5.723, -9.492, 0.0], [0.0, 0.0, 28.61]], "elements": ["O", "O", "O", "O", "O", "O", "Sn", "Sn", "Sn", "Sn", "Sn", "Sn", "O", "O", "O", "O", "O", "O", "O", "O", "O", "O", "O", "O", "Sn", "Sn", "Sn", "Sn", "Sn", "Sn", "O", "O", "O", "O", "O", "O", "O", "O", "O", "O", "O", "O", "Sn", "Sn", "Sn", "Sn", "Sn", "Sn", "O", "O", "O", "O", "O", "O", "O", "O", "O", "O", "O", "O", "Sn", "Sn", "Sn", "Sn", "Sn", "Sn", "O", "O", "O", "O", "O", "O", "Cu", "Cu", "Cu", "Cu", "Cu", "Cu", "Cu", "Cu", "Cu", "Cu", "Cu", "Cu", "Cu", "Cu", "Cu", "Cu", "Cu", "Cu", "Cu", "Cu", "Cu", "Cu", "Cu", "Cu", "Cu", "Cu", "Cu", "Cu", "Cu", "Cu", "Cu", "Cu", "Cu", "Cu", "Cu", "Cu", "Cu", "Cu", "Cu", "Cu", "Cu", "Cu", "Cu", "Cu", "Cu", "Cu", "Cu", "Cu", "Cu", "Cu", "Cu", "Cu", "Cu", "Cu", "Cu", "Cu", "Cu", "Cu", "Cu", "Cu"], "positions_angstrom": [[-4.739, -6.24, 5.5], [-4.739, 3.252, 5.5], [-4.739, -1.494, 5.5], [-7.601, -0.881, 5.5], [-7.601, -5.627, 5.5], [-1.878, -0.881, 5.5], [-6.362, -2.191, 6.372], [-6.362, -6.936, 6.372], [-6.362, 2.555, 6.372], [-9.223, -4.93, 6.372], [-3.501, -0.184, 6.372], [-3.501, -4.93, 6.372], [-8.072, -3.282, 7.063], [-2.35, 1.464, 7.063], [-2.35, -3.282, 7.063], [-5.211, -8.584, 7.063], [-5.211, 0.908, 7.063], [-5.211, -3.838, 7.063], [-6.555, -1.454, 8.25], [-6.555, -6.2, 8.25], [-6.555, 3.292, 8.25], [-3.694, -5.666, 8.251], [-9.416, -5.666, 8.251], [-3.694, -0.92, 8.251], [-8.227, -2.419, 8.975], [-8.227, -7.165, 8.975], [-2.504, -2.419, 8.975], [-11.088, -4.701, 8.975], [-5.366, 0.045, 8.975], [-5.366, -4.701, 8.975], [-7.017, -3.824, 9.797], [-1.295, 0.922, 9.797], [-7.017, 0.922, 9.797], [-9.879, -3.295, 9.797], [-4.156, 1.451, 9.797], [-4.156, -3.295, 9.797], [-5.474, -5.64, 10.853], [-5.466, 3.869, 10.856], [-5.459, -0.869, 10.861], [-8.323, -1.49, 10.86], [-8.338, -6.238, 10.859], [-2.598, -1.487, 10.85], [-4.286, -7.12, 11.637], [-4.306, 2.376, 11.638], [-4.279, -2.361, 11.626], [-7.166, -4.759, 11.629], [-1.426, -0.003, 11.638], [-7.15, 0.004, 11.64], [-5.961, -3.275, 12.407], [-5.946, -8.035, 12.487], [-5.962, 1.474, 12.492], [-8.801, -3.826, 12.516], [-3.091, 0.914, 12.462], [-3.083, -3.825, 12.483], [-4.395, -6.212, 13.499], [-4.409, 3.283, 13.513], [-4.412, -1.478, 13.515], [-7.266, -0.894, 13.527], [-7.251, -5.615, 13.533], [-1.562, -0.913, 13.51], [-6.123, -2.404, 14.232], [-6.093, -7.091, 14.306], [-6.092, 2.392, 14.346], [-8.963, -4.761, 14.356], [-3.246, 0.007, 14.291], [-3.258, -4.744, 14.31], [-7.694, -3.268, 15.253], [-1.972, 1.414, 15.164], [-1.986, -3.374, 15.235], [-10.534, -3.69, 15.248], [-4.889, 0.868, 15.142], [-4.909, -3.803, 15.068], [-2.899, -2.6, 16.882], [-4.839, -1.095, 16.934], [-5.166, -3.647, 16.986], [-5.619, -6.135, 16.952], [-6.798, 0.435, 16.885], [-7.115, -2.032, 16.902], [-7.512, -4.597, 16.883], [-7.888, -7.079, 16.881], [-2.548, -0.179, 16.954], [-9.044, -0.528, 16.991], [-9.453, -2.935, 16.903], [-9.77, -5.566, 16.927], [-4.481, 1.442, 16.984], [-11.698, -4.0, 16.945], [-6.321, 3.064, 16.964], [-2.095, -1.516, 18.994], [-3.996, 0.074, 19.005], [-4.371, -2.459, 18.976], [-4.765, -4.997, 19.02], [-5.918, 1.638, 18.998], [-6.304, -0.878, 18.949], [-6.658, -3.419, 18.982], [-7.073, -5.937, 18.955], [-7.423, -8.469, 18.977], [-8.201, 0.71, 18.986], [-8.581, -1.86, 18.992], [-8.956, -4.353, 18.974], [-9.344, -6.906, 18.979], [-10.869, -2.782, 18.994], [-11.245, -5.31, 19.01], [-1.264, -0.344, 21.054], [-3.172, 1.238, 21.054], [-3.553, -1.293, 21.054], [-3.935, -3.824, 21.054], [-5.079, 2.82, 21.054], [-5.461, 0.289, 21.054], [-5.842, -2.242, 21.054], [-6.224, -4.774, 21.054], [-6.605, -7.305, 21.054], [-7.368, 1.871, 21.054], [-7.75, -0.66, 21.054], [-8.131, -3.192, 21.054], [-8.513, -5.723, 21.054], [-10.039, -1.61, 21.054], [-10.42, -4.141, 21.054], [-3.044, -2.664, 23.11], [-4.952, -1.082, 23.11], [-5.333, -3.613, 23.11], [-5.715, -6.144, 23.11], [-6.86, 0.5, 23.11], [-7.241, -2.031, 23.11], [-7.622, -4.563, 23.11], [-8.004, -7.094, 23.11], [-2.663, -0.133, 23.11], [-9.148, -0.449, 23.11], [-9.53, -2.981, 23.11], [-9.912, -5.512, 23.11], [-4.57, 1.449, 23.11], [-11.819, -3.93, 23.11], [-6.478, 3.031, 23.11]]}, "structure_relaxed_by_DFT": {"cell_angstrom": [[-5.723, 4.746, 0.0], [-5.723, -9.492, 0.0], [0.0, 0.0, 28.61]], "elements": ["O", "O", "O", "O", "O", "O", "Sn", "Sn", "Sn", "Sn", "Sn", "Sn", "O", "O", "O", "O", "O", "O", "O", "O", "O", "O", "O", "O", "Sn", "Sn", "Sn", "Sn", "Sn", "Sn", "O", "O", "O", "O", "O", "O", "O", "O", "O", "O", "O", "O", "Sn", "Sn", "Sn", "Sn", "Sn", "Sn", "O", "O", "O", "O", "O", "O", "O", "O", "O", "O", "O", "O", "Sn", "Sn", "Sn", "Sn", "Sn", "Sn", "O", "O", "O", "O", "O", "O", "Cu", "Cu", "Cu", "Cu", "Cu", "Cu", "Cu", "Cu", "Cu", "Cu", "Cu", "Cu", "Cu", "Cu", "Cu", "Cu", "Cu", "Cu", "Cu", "Cu", "Cu", "Cu", "Cu", "Cu", "Cu", "Cu", "Cu", "Cu", "Cu", "Cu", "Cu", "Cu", "Cu", "Cu", "Cu", "Cu", "Cu", "Cu", "Cu", "Cu", "Cu", "Cu", "Cu", "Cu", "Cu", "Cu", "Cu", "Cu", "Cu", "Cu", "Cu", "Cu", "Cu", "Cu", "Cu", "Cu", "Cu", "Cu", "Cu", "Cu"], "positions_angstrom": [[-4.739, -6.24, 5.5], [-4.739, 3.252, 5.5], [-4.739, -1.494, 5.5], [-7.601, -0.881, 5.5], [-7.601, -5.627, 5.5], [-1.878, -0.881, 5.5], [-6.362, -2.191, 6.372], [-6.362, -6.936, 6.372], [-6.362, 2.555, 6.372], [-9.223, -4.93, 6.372], [-3.501, -0.184, 6.372], [-3.501, -4.93, 6.372], [-8.072, -3.282, 7.063], [-2.35, 1.464, 7.063], [-2.35, -3.282, 7.063], [-5.211, -8.584, 7.063], [-5.211, 0.908, 7.063], [-5.211, -3.838, 7.063], [-6.555, -1.454, 8.25], [-6.555, -6.2, 8.25], [-6.555, 3.292, 8.25], [-3.694, -5.666, 8.251], [-9.416, -5.666, 8.251], [-3.694, -0.92, 8.251], [-8.227, -2.419, 8.975], [-8.227, -7.165, 8.975], [-2.504, -2.419, 8.975], [-11.088, -4.701, 8.975], [-5.366, 0.045, 8.975], [-5.366, -4.701, 8.975], [-7.017, -3.824, 9.797], [-1.295, 0.922, 9.797], [-7.017, 0.922, 9.797], [-9.879, -3.295, 9.797], [-4.156, 1.451, 9.797], [-4.156, -3.295, 9.797], [-5.474, -5.654, 10.831], [-5.464, 3.857, 10.836], [-5.46, -0.889, 10.838], [-8.327, -1.478, 10.836], [-8.338, -6.226, 10.836], [-2.6, -1.476, 10.83], [-4.281, -7.117, 11.641], [-4.294, 2.378, 11.64], [-4.269, -2.367, 11.631], [-7.15, -4.764, 11.632], [-1.413, -0.006, 11.643], [-7.138, -0.006, 11.643], [-5.947, -3.292, 12.412], [-5.934, -8.046, 12.489], [-5.947, 1.461, 12.476], [-8.791, -3.822, 12.484], [-3.077, 0.924, 12.448], [-3.073, -3.829, 12.469], [-4.402, -6.202, 13.478], [-4.411, 3.296, 13.494], [-4.414, -1.462, 13.482], [-7.27, -0.932, 13.492], [-7.269, -5.657, 13.499], [-1.57, -0.942, 13.48], [-6.098, -2.396, 14.247], [-6.08, -7.089, 14.326], [-6.085, 2.387, 14.337], [-8.951, -4.762, 14.322], [-3.24, -0.003, 14.273], [-3.238, -4.763, 14.309], [-7.674, -3.309, 15.218], [-1.938, 1.341, 15.167], [-1.966, -3.384, 15.202], [-10.495, -3.711, 15.218], [-4.862, 0.885, 15.11], [-4.873, -3.794, 15.055], [-2.91, -2.603, 16.848], [-4.847, -1.085, 16.871], [-5.182, -3.624, 16.965], [-5.606, -6.12, 16.914], [-6.783, 0.459, 16.873], [-7.13, -2.012, 16.874], [-7.516, -4.596, 16.86], [-7.883, -7.059, 16.85], [-2.547, -0.173, 16.947], [-9.047, -0.508, 16.992], [-9.436, -2.93, 16.868], [-9.793, -5.555, 16.906], [-4.472, 1.45, 16.961], [-11.709, -3.977, 16.903], [-6.332, 3.066, 16.961], [-2.1, -1.509, 18.973], [-4.003, 0.08, 18.971], [-4.378, -2.444, 18.945], [-4.773, -4.984, 18.99], [-5.922, 1.649, 18.97], [-6.306, -0.866, 18.923], [-6.668, -3.406, 18.945], [-7.073, -5.926, 18.93], [-7.431, -8.458, 18.943], [-8.208, 0.726, 18.955], [-8.586, -1.852, 18.972], [-8.964, -4.342, 18.942], [-9.345, -6.895, 18.954], [-10.876, -2.771, 18.95], [-11.25, -5.29, 18.98], [-1.261, -0.333, 21.014], [-3.168, 1.249, 21.014], [-3.55, -1.282, 21.014], [-3.931, -3.813, 21.014], [-5.076, 2.831, 21.014], [-5.457, 0.3, 21.014], [-5.839, -2.231, 21.014], [-6.22, -4.762, 21.014], [-6.602, -7.293, 21.014], [-7.365, 1.882, 21.014], [-7.746, -0.649, 21.014], [-8.128, -3.18, 21.014], [-8.509, -5.711, 21.014], [-10.035, -1.598, 21.014], [-10.417, -4.129, 21.014], [-3.041, -2.653, 23.07], [-4.948, -1.071, 23.07], [-5.33, -3.602, 23.07], [-5.712, -6.133, 23.07], [-6.856, 0.511, 23.07], [-7.238, -2.02, 23.07], [-7.619, -4.551, 23.07], [-8.001, -7.082, 23.07], [-2.66, -0.122, 23.07], [-9.145, -0.438, 23.07], [-9.527, -2.969, 23.07], [-9.908, -5.5, 23.07], [-4.567, 1.46, 23.07], [-11.816, -3.918, 23.07], [-6.474, 3.042, 23.07]]}, "notes_on_the_results": {"known_limit": "The size of a negative barrier is unsure. Such a value says only that this method finds no barrier, with r²SCAN+rVV10's Fermi level above even HSE06's bulk conduction edge. Electrons can then enter the ceramic and bend its bands over 1 to 3 nm, so the value depends on the depth at which it's read, which here is the middle of a thin slab. On TiO₂ and titanates, and less so on NaTaO₃ and WO₃, a negative value may come more from the line-up than from bending, as it depends on which atoms place the edge. Which atoms place the edge correctly wasn't established."}, "run_times": ["search of a film's placings with PET-MAD (132 atoms): 122 s on 16 vCPUs (AMD EPYC).", "r²SCAN+rVV10 relaxation of a slab, 5 runs (60 to 132 atoms): 62 to 722 s each on 16 vCPUs (AMD EPYC).", "r²SCAN+rVV10 levels of a slab (132 atoms): 186 s on 16 vCPUs (AMD EPYC)."]}